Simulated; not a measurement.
{"title": "Selective deposition: Hf(NMe₂)₄ [tetrakis(dimethylamido)hafnium] on a layer of the inhibitor benzaldehyde on bare W(110)", "layer": {"each_molecule_binds_by": "benzaldehyde → C₇H₅O* + ½ H₂", "molecules_in_the_full_cell": 3, "molecules_per_nm2": 2.0, "note": "The layer is taken as given here, whether or not it would form and last at a process's temperature."}, "notation": "A star marks what is bound to the surface, and an inhibitor's group is written as its formula in square brackets.", "series": [{"series": "Selective deposition: Hf(NMe₂)₄ [tetrakis(dimethylamido)hafnium] on a layer of benzaldehyde on each surface", "what_changes": "the surface"}, {"series": "Selective deposition: each precursor on a layer of benzaldehyde on bare W(110)", "what_changes": "the precursor"}, {"series": "Selective deposition: Hf(NMe₂)₄ [tetrakis(dimethylamido)hafnium] on a layer of each inhibitor on bare W(110)", "what_changes": "the inhibitor"}], "method": {"slab": "The slab was cut from the bulk crystal, with 4 atomic layers. The lowest 2 are held at the bulk's places. Its pattern was then repeated in a wider cell. Learned potentials proposed the layer's packing. For this record DFT relaxed all but the 42 held atoms of the slab's 123 (W₈₄C₂₁H₁₅O₃), in a periodic cell of 12.94 by 12.94 Å at 118° (1.48 nm²) that is 30 Å high. Those atoms and that height are the full layer's.", "dft": "Plane-wave PAW DFT, with a cutoff of 540 eV (around which the plane waves fade out), a 2×2 mesh of k-points shifted from Γ by 0.5 and 0.5 of a step, Gaussian smearing of 0.2 eV and a dipole correction. Each gas is one molecule in a box, at the same cutoff. Structures were converged on r²SCAN+rVV10's own forces, to 0.05 eV/Å, or at worst 0.1, unless a doubt says otherwise, by our optimiser, in which a learned potential only chooses the next point. Each energy is then a single point with a search for lower electronic states, magnetic ones included. The values in optB88-vdW and rev-vdW-DF2 are such single points on r²SCAN+rVV10's structures, and not those methods' own minima or saddles.", "search": "The structures were proposed by the potential PET-MAD (PET-MAD-S 1.6, learned from r²SCAN without spin), with D3(BJ) added. For binding, the whole precursor was dropped on the layer from up to 32 starts, and the lowest were briefly annealed with the layer. A reaction's own start counts as bound too, unless the potential's way in to it has a hump that would hinder it. A lower start behind such a hump is noted, or listed as a reaction if it binds by over 1.8 eV. Each search's energies count from the lowest, in DFT, of a few forms of the layer alone, among them any lower one that it had itself made. These reactions were searched, unless a note says otherwise: the sort that is fastest on the clean face and up to two others, at the roomiest places that the layer leaves, and the likeliest of a few sorts of attack on the inhibitor. For each, the precursor was lowered into the layer from up to 32 starts, held with its bonds half made, and annealed. The lowest structures were climbed to saddles, or scanned along those bonds. Where the top was low, the precursor was also drawn back out by stages, to look for a higher point on its way in. DFT then converged the best path's top and its products, but didn't follow the path between them. A saddle has a negative curvature in DFT along the reacting bonds, and may have soft unstable motions besides. Where none was reached, the top is a structure that springs held, without the springs' energy, which can lie above or below the true saddle. Where the way in has a top too, the values are for the one whose free energy at 500 K is estimated to be higher, and each rate takes whichever is higher by its own method and temperature. A second learned potential also annealed some of the best structures, and its structure is used where DFT found that clearly lower. A lower pose or path, or another reaction altogether, may exist.", "states": "All of these are r²SCAN+rVV10's, unless a key names another method. An atom's number is its place in the cell, and a bonded neighbour is any atom within about 1.3 times the sum of the covalent radii, which at a saddle can be a mere contact. Energies count from the surface before the step, with any arriving gas far away. The dipole is the whole cell's, and is positive where its positive end is on top. The room above a site is the mean distance to the inhibitors' nearest heavy atom from points 1.5, 3 and 4.5 Å above it, each counted up to 6 Å. Positions are those of the precursor and the atoms that hold it, with the vacuum along +z.", "rates": "Rates are by transition-state theory, from each named method's energies on r²SCAN+rVV10's structures, with a value for each temperature. The spread is the range of the methods' logarithms. rev-vdW-DF2 and optB88-vdW are close kin, so their agreement shows little. Gases are ideal, with their translation, rigid rotation, symmetry number and spin. Estimated vibrations come from a rule of ours, which turns a gas's rigid motions into soft vibrations and is fitted to calculated ones, so their prefactors are only typical ones. On 919 calculated states, most of them outside that fit, it misses the free energy's thermal part by 12% on average (about 13-fold in a rate at 280 °C), and by far more with bulky ligands, so it's shifted to match a like calculated state where there is one. For a bulky precursor that is bonded or reacting on an insulator's layer, that shift instead comes from fits of ours to how tightly its structure is held, made on about 4,000 calculated states. With each face left out in turn, they miss those states' thermal part by 5% on average (about threefold in a rate at 250 °C). They're less sure in the most crowded states, and at a top that is no saddle. On a conductor's layer the same fits are used, and are less sure, since they were made on insulators. They're corrected there by half of their mean miss on the clean face, for that precursor or else for others. Every site is taken to cover 0.2 nm², to match the calculated one, to ignore its neighbours and to trap each molecule that strikes it while it's empty. Desorption follows from that by detailed balance. “At once” marks a constant over kT/h, about 10¹³ s⁻¹, where this theory fails and no spread is given. A reaction's rate is how fast an unreacted site is converted for good, if that were its only reaction. A product can fall back until its by-product leaves, or until a further step uses it up, which is assumed to take a second. Only the time that a site spends unreacted is counted, so a rate can exceed that step's. An H atom that splits off an arriving molecule on a metal is assumed not to return. The rate includes the wait for a molecule, so it can't exceed the collisions, and methods that all reach that limit may still differ on the barrier. Tunnelling, other conformers and a weakly bound molecule's free gliding are left out, so the spread isn't the whole error. These are single steps on an ideal face, and not rates of growth."}, "known_errors": ["This method's transition states missed our check against measurements: r²SCAN+rVV10 put 18 of 19, mostly of small molecules on silicon and metals, lower against the gas than experiments do, and was off by 0.38 eV on average (76% of their mean size, or 3.7 decades in a rate at 250 °C), and rev-vdW-DF2 by 0.30 eV (59%). A second check judged r²SCAN+rVV10's mean errors by pass marks that we fixed beforehand. Its measurements are mostly of small molecules, and its desorptions mostly of weakly bound ones, near 200 K. The 55 free-energy barriers to desorption from metals were 22% off, mostly too high, which passes, but is no better than guessing one value for all (rev-vdW-DF2 was 30% off, mostly too low, and misses). Without Au and Ag r²SCAN+rVV10's error is 32%, which would miss. The 31 on bare oxides and graphite were 18% off, which passes (rev-vdW-DF2 was 29% off, and misses). The 20 prefactors of desorption were 1.5 decades off, mostly too high, which only just passes, but is no better than guessing one value for all. The 16 free-energy barriers to a first reaction on metals were 26% off, mostly too low, which misses (rev-vdW-DF2 was 26% off, mostly too low, and misses). The 14 free-energy barriers to a layer's decomposition on metals were 51% off, mostly too high, which misses, and is no better than guessing one value for all (rev-vdW-DF2 was 50% off, and misses). The worst was four times too high, in a perfect layer that left its fragments no free site, and 3 more layers gave no value. The 10 chances that a precursor reacts at a collision were 4.2 decades off, too high in 8, which misses, and is no better than guessing one value for all (rev-vdW-DF2 was 4.0 decades off, too high in 8, and misses). About half of those references are our estimates from the dose that saturates a face, whereas the calculation is for its best site. The 12 chances that H₂ or CH₄ reacts at a collision with a metal were 1.6 decades off, too high in 12, which passes (rev-vdW-DF2 was 1.0 decades off, too high in 10, and passes). The 43 full layers' densities were 27% off, which misses. On metals the outcome was right for 42 of 43 molecules that react on heating, and 18 of 27 that leave whole, which misses. Another 5 of its slowest cases hadn't ended. No rate was checked for a precursor of Mo, Ru or Hf, on a native oxide, or for any precursor on a layer.", "The layer is one packing in a small periodic cell, on an ideal slab, and a missing molecule repeats in every cell. A real layer has a range of gaps, and boundaries and dirt, and can spread aside to make room. A co-reactant can also change it, as by hydrolysing a silane's remaining ligands. So these numbers don't say whether a real film grows. No barrier in a layer has been checked against a measurement.", "Forty cases on layers were searched again, from another seed and with twice the effort. In r²SCAN+rVV10, 76 bound states moved by 0.06 eV on average (5% of the binding), and three were lower by 0.2 to 0.9 eV. 126 reactions' tops moved by 0.15 eV (13% of their mean distance from the gas's level): 12 were lower by 0.2 to 1.3 eV, and 14 higher by 0.2 to 1.0. So the fastest rate at 250 °C moved over a hundredfold on 17 of 75 faces. Both searches share their potentials and their rules for sites, and can miss the same path.", "Outside the rates, energies are electronic ones, extrapolated to no smearing, with no zero-point, thermal or entropy terms and no spin–orbit coupling. They hold for this slab and coverage, and the slab's size wasn't varied for this case.", "These are calculated steps on ideal slabs, and no forecast of whether or where a film grows, even where the methods agree. A rule that we built on such steps called 22 of 50 published cases of selective deposition rightly (44%), where always saying “no selectivity” gets 25."], "on_the_full_layer": {"the_layer_alone": {"room_above_the_roomiest_site_Å": 3.1, "work_function_eV": 3.84, "dipole_e_Å": 0.99}, "binding": {"value": {"quantity": "adsorption energy of the whole precursor, which is negative where it binds", "eV": {"r²SCAN+rVV10": -0.96, "optB88-vdW": -0.95, "rev-vdW-DF2": -0.68}, "agreement": "The slab's 3 methods with dispersion agree on the sign, and span 0.28 eV, or 29% of r²SCAN+rVV10's value."}, "held_by": "bonding of its Hf to an inhibitor's O", "shortest_distances_Å": {"its Hf to an inhibitor's O": 2.56}, "height_of_its_Hf_above_the_undisturbed_layer's_highest_heavy_atom_Å": 2.2, "bader_charge_of_the_bound_molecule_e": 0.12}, "reactions": [{"sort": "scission of one of its C–H bonds", "equation": "Hf(NMe₂)₄ → C₈H₂₃HfN₄* + H*, by C–H scission", "outcome": "DFT converged a saddle, which in the learned potential leads from the whole precursor to the products. On the way in between the inhibitors, the potential found no hump that lay above both its own top of the reaction and a level 1.1 eV under the gas.", "values": [{"quantity": "energy of the saddle, from the layer and the gas apart", "eV": {"r²SCAN+rVV10": -0.43, "optB88-vdW": -0.4, "rev-vdW-DF2": -0.14}, "agreement": "The slab's 3 methods with dispersion agree on the sign, and span 0.29 eV, or 67% of r²SCAN+rVV10's value."}, {"quantity": "barrier, from the bound precursor to the saddle", "eV": {"r²SCAN+rVV10": 0.53, "optB88-vdW": 0.55, "rev-vdW-DF2": 0.54}, "agreement": "The slab's 3 methods with dispersion span 0.02 eV, or 4% of r²SCAN+rVV10's value."}, {"quantity": "that top less the same reaction's on the clean face, each from its own reactants apart, in its own cell and at its own best site, which needn't be the same one", "eV": {"r²SCAN+rVV10": 3.19, "optB88-vdW": 2.53, "rev-vdW-DF2": 2.9}, "agreement": "The slab's 3 methods with dispersion agree on the sign, and span 0.66 eV, or 21% of r²SCAN+rVV10's value."}, {"quantity": "reaction energy with all the products on the surface, from the layer and the gas apart", "eV": {"r²SCAN+rVV10": -1.41, "optB88-vdW": -1.35, "rev-vdW-DF2": -1.08}, "agreement": "The slab's 3 methods with dispersion agree on the sign, and span 0.33 eV, or 23% of r²SCAN+rVV10's value."}], "states": [{"state": "the reaction's top", "energy_eV": -0.43, "lengths_Å": {"C154–H160": 1.44, "H160–W78": 2.78, "C154–W78": 3.78}, "height_of_its_Hf_above_the_undisturbed_layer's_highest_heavy_atom_Å": 1.8, "bonded_neighbours_Å": {"W78": "C86 2.12, 10 W at 2.61 to 3.18", "C154": "H158 1.08, H159 1.10, N153 1.34", "H160": "W74 2.04"}, "bader_charges_e": {"W78": 0.41, "C154": 0.56, "H160": -0.21}, "work_function_eV": 3.84, "dipole_e_Å": 0.99}, {"state": "the products on the surface", "energy_eV": -1.41, "lengths_Å": {"C154–H160": 3.12, "H160–W78": 1.95, "C154–W78": 4.25}, "height_of_its_Hf_above_the_undisturbed_layer's_highest_heavy_atom_Å": 1.7, "bonded_neighbours_Å": {"W78": "H160 1.95, C86 2.14, 10 W at 2.69 to 3.19", "C154": "H158 1.09, H159 1.09, N153 1.27", "H160": "W74 1.86, W78 1.95, W79 2.12"}, "bader_charges_e": {"W78": 0.48, "C154": 0.73, "H160": -0.49}, "work_function_eV": 3.32, "dipole_e_Å": 1.41}], "positions_Å": {"the reaction's top": "W74 -5.56 6.05 12.71; W78 -3.16 7.07 12.66; O85 -1.34 8.31 14.75; C86 -2.68 8.38 14.26; Hf124 -1.72 7.96 16.87; C125 -0.60 6.34 19.28; N126 -0.84 6.42 17.86; C127 -0.31 5.29 17.15; H128 0.47 6.27 19.51; H129 -1.09 5.46 19.72; H130 -0.99 7.23 19.79; H131 -0.70 4.33 17.55; H132 -0.55 5.34 16.09; H133 0.79 5.23 17.22; C134 -0.15 10.58 17.16; N135 -0.06 9.14 17.28; C136 1.27 8.78 17.72; H137 -1.19 10.89 17.03; H138 0.44 10.94 16.31; H139 0.23 11.09 18.06; H140 1.39 7.69 17.75; H141 2.04 9.19 17.05; H142 1.49 9.18 18.73; C143 -2.30 9.71 19.38; N144 -2.82 9.10 18.17; C145 -4.21 9.47 18.02; H146 -1.24 9.49 19.49; H147 -2.43 10.80 19.37; H148 -2.82 9.33 20.27; H149 -4.63 9.09 17.09; H150 -4.33 10.57 18.00; H151 -4.83 9.09 18.84; C152 -3.61 5.35 17.53; N153 -3.64 6.50 16.63; C154 -4.83 6.70 16.04; H155 -3.41 5.69 18.55; H156 -2.82 4.64 17.28; H157 -4.56 4.81 17.53; H158 -5.07 7.73 15.82; H159 -5.67 6.12 16.42; H160 -4.97 6.35 14.65"}}, {"sort": "scission of its Hf–NMe₂ bond", "equation": "Hf(NMe₂)₄ → Hf(NMe₂)₃* + NMe₂*"}, {"sort": "an attack at the O that anchors the inhibitor, with a ligand going to the face's W", "equation": "[C₇H₅O]* + Hf(NMe₂)₄ → NMe₂* + [C₇H₅O]Hf(NMe₂)₃*", "outcome": "DFT converged a saddle. On the way in between the inhibitors, the potential found no hump that lay above both its own top of the reaction and a level 1.1 eV under the gas.", "doubts": ["Some of these results are doubtful; see the notes after them."], "values": [{"quantity": "energy of the saddle, from the layer and the gas apart", "eV": {"r²SCAN+rVV10": -0.1, "optB88-vdW": -0.04, "rev-vdW-DF2": 0.26}, "agreement": "The slab's 3 methods with dispersion disagree on the sign, and span 0.36 eV, or 360% of r²SCAN+rVV10's value."}, {"quantity": "barrier, from the bound precursor to the saddle", "eV": {"r²SCAN+rVV10": 0.86, "optB88-vdW": 0.91, "rev-vdW-DF2": 0.94}, "agreement": "The slab's 3 methods with dispersion span 0.08 eV, or 9% of r²SCAN+rVV10's value."}, {"quantity": "reaction energy with all the products on the surface, from the layer and the gas apart", "eV": {"r²SCAN+rVV10": -1.83, "optB88-vdW": -1.54, "rev-vdW-DF2": -1.39}, "agreement": "The slab's 3 methods with dispersion agree on the sign, and span 0.44 eV, or 24% of r²SCAN+rVV10's value."}], "states": [{"state": "the reaction's top", "energy_eV": -0.1, "lengths_Å": {"Hf124–O85": 2.26, "Hf124–N126": 2.29, "N126–W67": 2.95}, "height_of_its_Hf_above_the_undisturbed_layer's_highest_heavy_atom_Å": 1.8, "bonded_neighbours_Å": {"W67": "10 W at 2.62 to 3.23", "O85": "C86 1.39, W66 2.19, Hf124 2.26", "Hf124": "N144 2.04, N153 2.05, N135 2.09, N126 2.29, O85 2.26, H132 2.31, C127 2.61", "N126": "C127 1.47, C125 1.47, Hf124 2.29"}, "bader_charges_e": {"W67": 0.2, "O85": -1.22, "Hf124": 2.48, "N126": -1.17}, "work_function_eV": 3.86, "dipole_e_Å": 0.97}, {"state": "the products on the surface", "energy_eV": -1.83, "lengths_Å": {"Hf124–O85": 2.07, "Hf124–N126": 4.33, "N126–W67": 6.07}, "height_of_its_Hf_above_the_undisturbed_layer's_highest_heavy_atom_Å": 1.8, "bonded_neighbours_Å": {"W67": "10 W at 2.64 to 3.16", "O85": "C86 1.44, Hf124 2.07, W66 2.21", "Hf124": "N135 2.01, N144 2.03, N153 2.04, O85 2.07, C136 2.87", "N126": "C127 1.46, C125 1.46, W78 2.19, W77 2.23"}, "bader_charges_e": {"W67": 0.13, "O85": -1.22, "Hf124": 2.45, "N126": -1.17}, "work_function_eV": 3.14, "dipole_e_Å": 1.56}], "notes_on_the_results": {"doubts": ["Its saddle wasn't followed down to the reactants and the products.", "Its product is a lower form that another search met, perhaps at another place, and no path to that form was searched."]}}], "rates": {"celsius": [150, 250, 350], "gas_pressure_Pa": 10, "log10_collisions_with_a_site_per_second": [4.1, 4.1, 4.0], "the_whole_molecule": {"vibrations": "estimated", "entropy_of_adsorption_J_per_mol_K_at_250_C_and_1_bar": -271, "desorption": {"log10_prefactor_per_second_at_250_C": 22.0, "arrhenius_activation_energy_eV_at_250_C": {"r²SCAN+rVV10": 0.97, "optB88-vdW": 0.95}, "log10_rate_constant_per_second": {"r²SCAN+rVV10": [10.5, 12.7, "at once"], "rev-vdW-DF2": ["at once", "at once", "at once"], "optB88-vdW": [10.6, 12.8, "at once"]}}, "log10_share_of_sites_taken_if_it_did_not_react": {"r²SCAN+rVV10": [-6.4, -8.6, -10.2], "rev-vdW-DF2": [-9.6, -11.3, -12.4], "optB88-vdW": [-6.5, -8.8, -10.3], "spread": [3.2, 2.7, 2.2]}}, "reactions": [{"equation": "Hf(NMe₂)₄ → C₈H₂₃HfN₄* + H*, by C–H scission", "note": "By r²SCAN+rVV10 at 150 °C its H could return within a second, so its rate holds only if that H is carried off.", "vibrations": "estimated", "over_its_transition_state_from_the_bound_molecule": {"log10_prefactor_per_second_at_250_C": 12.7, "arrhenius_activation_energy_eV_at_250_C": {"r²SCAN+rVV10": 0.48, "rev-vdW-DF2": 0.49, "optB88-vdW": 0.49}, "log10_rate_constant_per_second": {"r²SCAN+rVV10": [7.0, 8.1, 8.8], "rev-vdW-DF2": [6.9, 8.0, 8.7], "optB88-vdW": [6.8, 7.9, 8.7], "spread": [0.2, 0.2, 0.1]}}, "log10_reverse_rate_constant_per_second": {"r²SCAN+rVV10": [0.5, 2.9, 4.4], "rev-vdW-DF2": [1.2, 3.4, 4.9], "optB88-vdW": [1.0, 3.2, 4.7], "spread": [0.7, 0.5, 0.5]}, "log10_chance_that_a_colliding_molecule_reacts_before_it_leaves": {"r²SCAN+rVV10": [-3.5, -4.6, -5.4], "rev-vdW-DF2": [-6.9, -7.4, -7.7], "optB88-vdW": [-3.8, -4.9, -5.6], "spread": [3.4, 2.8, 2.3]}, "log10_rate_per_site_per_second_if_it_were_the_only_reaction": {"r²SCAN+rVV10": [0.7, -0.5, -1.3], "rev-vdW-DF2": [-2.7, -3.3, -3.6], "optB88-vdW": [0.3, -0.8, -1.6], "spread": [3.4, 2.8, 2.3]}}, {"equation": "Hf(NMe₂)₄ → Hf(NMe₂)₃* + NMe₂*"}, {"equation": "[C₇H₅O]* + Hf(NMe₂)₄ → NMe₂* + [C₇H₅O]Hf(NMe₂)₃*, where the inhibitor's group is in square brackets", "vibrations": "estimated", "over_its_transition_state_from_the_bound_molecule": {"log10_prefactor_per_second_at_250_C": 11.9, "log10_rate_constant_per_second": {"r²SCAN+rVV10": [1.2, 3.3, 4.7], "rev-vdW-DF2": [0.2, 2.4, 3.9], "optB88-vdW": [0.6, 2.7, 4.2], "spread": [1.0, 0.9, 0.8]}}, "log10_rate_per_site_per_second_if_it_were_the_only_reaction": {"r²SCAN+rVV10": [-5.1, -5.4, -5.5], "rev-vdW-DF2": [-9.4, -8.9, -8.5], "optB88-vdW": [-5.9, -6.0, -6.4], "spread": [4.3, 3.5, 3.0]}}]}}, "on_the_layer_with_one_molecule_missing": {"the_layer_alone": {"room_above_the_roomiest_site_Å": 4.3, "work_function_eV": 4.11, "dipole_e_Å": 0.76}, "binding": {"value": {"quantity": "adsorption energy of the whole precursor, which is negative where it binds", "eV": {"r²SCAN+rVV10": -2.49, "optB88-vdW": -1.93, "rev-vdW-DF2": -1.92}, "agreement": "The slab's 3 methods with dispersion agree on the sign, and span 0.57 eV, or 23% of r²SCAN+rVV10's value."}, "held_by": "bonding of its Hf to the face's W and bonding of its N to the face's W", "shortest_distances_Å": {"its N to the face's W": 2.23, "its Hf to the face's W": 2.91}, "height_of_its_Hf_above_the_undisturbed_layer's_highest_heavy_atom_Å": 0.2, "bader_charge_of_the_bound_molecule_e": -0.27}, "reactions": [{"sort": "scission of one of its C–H bonds", "equation": "Hf(NMe₂)₄ → C₈H₂₃HfN₄* + H*, by C–H scission", "outcome": "DFT converged a saddle, which in the learned potential leads from the whole precursor to the products. On the way in between the inhibitors, the potential found no hump that lay above both its own top of the reaction and a level 1.1 eV under the gas.", "values": [{"quantity": "energy of the saddle, from the layer and the gas apart", "eV": {"r²SCAN+rVV10": -1.76, "optB88-vdW": -1.13, "rev-vdW-DF2": -1.22}, "agreement": "The slab's 3 methods with dispersion agree on the sign, and span 0.63 eV, or 36% of r²SCAN+rVV10's value."}, {"quantity": "barrier, from the bound precursor to the saddle", "eV": {"r²SCAN+rVV10": 0.74, "optB88-vdW": 0.8, "rev-vdW-DF2": 0.7}, "agreement": "The slab's 3 methods with dispersion span 0.10 eV, or 14% of r²SCAN+rVV10's value."}, {"quantity": "that top less the same reaction's on the clean face, each from its own reactants apart, in its own cell and at its own best site, which needn't be the same one", "eV": {"r²SCAN+rVV10": 1.86, "optB88-vdW": 1.8, "rev-vdW-DF2": 1.82}, "agreement": "The slab's 3 methods with dispersion agree on the sign, and span 0.06 eV, or 3% of r²SCAN+rVV10's value."}, {"quantity": "reaction energy with all the products on the surface, from the layer and the gas apart", "eV": {"r²SCAN+rVV10": -3.3, "optB88-vdW": -2.44, "rev-vdW-DF2": -2.57}, "agreement": "The slab's 3 methods with dispersion agree on the sign, and span 0.86 eV, or 26% of r²SCAN+rVV10's value."}], "states": [{"state": "the reaction's top", "energy_eV": -1.76, "lengths_Å": {"C141–H147": 1.51, "H147–W74": 1.81, "C141–W74": 2.46}, "height_of_its_Hf_above_the_undisturbed_layer's_highest_heavy_atom_Å": 0.1, "bonded_neighbours_Å": {"W74": "H147 1.81, C141 2.46, 10 W at 2.68 to 3.21", "C141": "H145 1.09, H146 1.10, N140 1.47, W74 2.46", "H147": "W74 1.81"}, "bader_charges_e": {"W74": 0.21, "C141": 0.14, "H147": -0.15}, "work_function_eV": 3.33, "dipole_e_Å": 1.42}, {"state": "the products on the surface", "energy_eV": -3.3, "lengths_Å": {"C141–H147": 2.94, "H147–W74": 1.87, "C141–W74": 2.45}, "height_of_its_Hf_above_the_undisturbed_layer's_highest_heavy_atom_Å": 0.2, "bonded_neighbours_Å": {"W74": "H147 1.87, H146 1.96, C141 2.45, 10 W at 2.68 to 3.22", "C141": "H145 1.11, H146 1.17, N140 1.47, W69 2.28, W74 2.45, Hf111 2.58", "H147": "W78 1.85, W74 1.87"}, "bader_charges_e": {"W74": 0.32, "C141": -0.16, "H147": -0.43}, "work_function_eV": 3.28, "dipole_e_Å": 1.45}], "positions_Å": {"the reaction's top": "W64 2.42 3.81 12.87; W65 2.09 6.64 12.75; W70 4.68 7.61 12.81; W74 7.30 6.05 12.67; Hf111 3.52 5.83 15.16; C112 0.29 5.99 15.37; N113 1.58 6.62 15.07; C114 1.63 7.91 15.78; H115 -0.52 6.70 15.21; H116 0.23 5.65 16.41; H117 0.17 5.07 14.76; H118 1.39 7.77 16.84; H119 2.62 8.36 15.70; H120 0.91 8.61 15.36; C121 4.13 3.30 15.57; N122 2.82 3.75 15.11; C123 1.79 3.45 16.12; H124 4.93 4.05 15.37; H125 4.51 2.43 15.00; H126 4.14 3.09 16.64; H127 1.95 2.47 16.58; H128 1.78 4.18 16.93; H129 0.81 3.44 15.65; C130 5.04 5.52 17.89; N131 3.77 5.80 17.26; C132 2.78 5.99 18.31; H133 5.00 4.63 18.53; H134 5.83 5.36 17.16; H135 5.38 6.35 18.54; H136 1.78 6.11 17.90; H137 3.00 6.88 18.92; H138 2.75 5.13 18.99; C139 5.26 8.28 15.93; N140 5.34 7.18 14.93; C141 6.62 6.47 15.00; H142 4.88 7.92 16.89; H143 4.61 9.07 15.55; H144 6.25 8.72 16.10; H145 6.53 5.40 15.16; H146 7.23 6.86 15.83; H147 7.86 6.83 14.21"}}], "not_searched": ["No further reaction was searched, since in the learned potential the precursor reacts freely with the face itself."], "rates": {"celsius": [150, 250, 350], "gas_pressure_Pa": 10, "log10_collisions_with_a_site_per_second": [4.1, 4.1, 4.0], "the_whole_molecule": {"vibrations": "estimated", "entropy_of_adsorption_J_per_mol_K_at_250_C_and_1_bar": -349, "desorption": {"log10_prefactor_per_second_at_250_C": 26.1, "arrhenius_activation_energy_eV_at_250_C": {"r²SCAN+rVV10": 2.42, "rev-vdW-DF2": 1.85, "optB88-vdW": 1.85}, "log10_rate_constant_per_second": {"r²SCAN+rVV10": [-2.8, 2.7, 6.5], "rev-vdW-DF2": [4.1, 8.3, 11.1], "optB88-vdW": [4.0, 8.2, 11.1], "spread": [6.9, 5.6, 4.6]}}, "log10_share_of_sites_taken_if_it_did_not_react": {"r²SCAN+rVV10": [0.0, 0.0, -2.4], "rev-vdW-DF2": [-0.3, -4.2, -7.1], "optB88-vdW": [-0.2, -4.1, -7.0], "spread": [0.3, 4.2, 4.7]}}, "reactions": [{"equation": "Hf(NMe₂)₄ → C₈H₂₃HfN₄* + H*, by C–H scission", "vibrations": "estimated", "over_its_transition_state_from_the_bound_molecule": {"log10_prefactor_per_second_at_250_C": 13.3, "arrhenius_activation_energy_eV_at_250_C": {"r²SCAN+rVV10": 0.69, "rev-vdW-DF2": 0.65, "optB88-vdW": 0.75}, "log10_rate_constant_per_second": {"r²SCAN+rVV10": [5.1, 6.7, 7.7], "rev-vdW-DF2": [5.6, 7.0, 8.1], "optB88-vdW": [4.4, 6.1, 7.2], "spread": [1.2, 0.9, 0.9]}}, "log10_reverse_rate_constant_per_second": {"r²SCAN+rVV10": [-5.7, -2.1, 0.3], "rev-vdW-DF2": [-3.4, -0.3, 1.9], "optB88-vdW": [-2.9, 0.1, 2.2], "spread": [2.8, 2.2, 1.9]}, "log10_chance_that_a_colliding_molecule_reacts_before_it_leaves": {"r²SCAN+rVV10": [0.0, 0.0, 0.0], "rev-vdW-DF2": [0.0, -1.3, -3.1], "optB88-vdW": [-0.2, -2.2, -3.9], "spread": [0.2, 2.2, 3.9]}, "log10_rate_per_site_per_second": {"r²SCAN+rVV10": [4.1, 4.1, 4.0], "rev-vdW-DF2": [4.1, 2.8, 1.0], "optB88-vdW": [3.8, 1.9, 0.2], "spread": [0.3, 2.2, 3.8]}}]}}, "run_times": ["annealing of the layer with the learned potential PET-MAD and D3(BJ), 2 runs (110 to 123 atoms): 263 to 274 s each on 16 vCPUs (Intel Xeon).", "search for the precursor's poses on the layer with the learned potential PET-MAD and D3(BJ), 2 runs (147 to 160 atoms): 583 to 602 s each on 16 vCPUs (AMD EPYC).", "search for the precursor's reaction in the layer with the learned potential PET-MAD and D3(BJ), 4 runs (147 to 160 atoms): 1,392 to 3,298 s each on 16 vCPUs (AMD EPYC).", "r²SCAN+rVV10 relaxation of a molecule in the DFT code, with the learned potential PET-MAD choosing the steps (37 atoms): 101 s on 16 vCPUs (AMD EPYC).", "r²SCAN+rVV10 single point of a molecule in the DFT code, with a search for lower electronic states (37 atoms): 54 s on 16 vCPUs (AMD EPYC).", "r²SCAN+rVV10 relaxation, with the learned potential PET-MAD choosing the steps, 17 runs (110 to 160 atoms): 58 to 959 s each on 16 vCPUs (AMD EPYC, Intel Xeon).", "anneals by molecular dynamics, and relaxations with a learned potential, and not DFT, 9 runs (147 to 160 atoms): 64 to 163 s each on one shared H100.", "r²SCAN+rVV10 single point, with a search for lower electronic states, 12 runs (110 to 160 atoms): 1,164 to 4,003 s each on 16 vCPUs (AMD EPYC, Intel Xeon).", "r²SCAN+rVV10 search for a saddle in the DFT code, with the learned potential PET-MAD choosing the steps, 7 runs (147 to 160 atoms): 328 to 2,944 s each on 16 vCPUs (AMD EPYC, Intel Xeon).", "rev-vdW-DF2 single point, with a search for lower electronic states, 12 runs (110 to 160 atoms): 364 to 1,995 s each on 16 vCPUs (AMD EPYC, Intel Xeon).", "optB88-vdW single point, with a search for lower electronic states, 12 runs (110 to 160 atoms): 467 to 2,032 s each on 16 vCPUs (AMD EPYC, Intel Xeon).", "rev-vdW-DF2 single point of a molecule in the DFT code, with a search for lower electronic states (37 atoms): 31 s on 16 vCPUs (AMD EPYC).", "optB88-vdW single point of a molecule in the DFT code, with a search for lower electronic states (37 atoms): 23 s on 16 vCPUs (AMD EPYC)."]}